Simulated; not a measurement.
{"formula": "CaLu2", "space_group": "Fd-3m", "property": "electric field gradients and quadrupole couplings", "method": {"name": "r²SCAN", "program": "dft", "known_error": "In our tests on 74 crystals, none a known magnet or with a U, 83 quadrupole couplings lay typically 10% from the measured ones, but small ones can be far off, and in four salts with nearly degenerate d orbitals Fe's Mössbauer splittings were mostly 1.6 to 3 times too large."}, "notes": ["The gradients are for atoms at rest. Vzz is the tensor's principal value of largest size. A coupling is the size of eQVzz/h, for the isotope's tabulated quadrupole moment Q (Stone, IAEA, INDC(NDS)-0833, 2021).", "Spin–orbit coupling is left out, which can move the gradients at and beside Lu. In our tests it moved some heavy elements' by next to nothing, and Bi's in Bi₂Se₃ by over half.", "The gradients are those of the magnetic state, whose order, uneven filling of the orbitals or slight distortion can give a site a gradient or an asymmetry that the structure's symmetry forbids. Where it makes a site's atoms differ, the largest is given. An NQR line leaves out the hyperfine field of that order, which would split it."], "caution": "The crystal's structure or ground state is in some doubt; see the notes after the results.", "structure": {"origin_choice": 2, "cell": {"a": 9.404}, "sites": [["Ca", "8a", 0.125, 0.125, 0.125], ["Lu", "16d", 0.5, 0.5, 0.5]], "relaxed_in": "r²SCAN", "starting_structure": "a calculated one from the Open Quantum Materials Database"}, "values": {"sites": {"Ca": {"Vzz_1e21_V_per_m2": 0.0}, "Lu": {"Vzz_1e21_V_per_m2": -6.16, "asymmetry": 0.0, "Vzz_axis": "along ⟨111⟩", "isotope": "175Lu", "quadrupole_coupling_size_MHz": 520, "highest_NQR_line_MHz": 111}}}, "ground_state": {"method": "r²SCAN", "program": "dft", "energy_above_hull_meV_per_atom": 238, "magnetic_order": "ferromagnetic"}, "notes_on_the_results": {"notes": ["Among the atoms of Lu, Vzz lies along 4 different directions.", "The remaining notes are on the crystal's structure and ground state.", "DFT often gives a metal weak moments that the real one lacks, so this one's may not be real."]}, "run_times": {"this_property": ["r²SCAN single point with electric field gradients (6 atoms, 2,000 k-points, spin-polarised): 24 s on 16 vCPUs (AMD EPYC).", "r²SCAN single point with electric field gradients (6 atoms, 1,024 k-points, spin-polarised): 38 s on 4 vCPUs (AMD EPYC).", "Together these used 8.9 vCPU-minutes."]}}